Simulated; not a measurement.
{"formula": "HfTiW", "space_group": "Imma", "property": "relaxed structure and formation energy", "method": {"name": "r²SCAN", "program": "dft", "known_error": "On alloys and other crystals with few anions or none in our tests, it missed measured formation enthalpies by 0.05 eV per atom and volumes by 1.5% on average. Its competing phases and elements may have used any of our builds. Put on one zero, their energies agreed within 0.13 meV per atom in nine of ten, but about one magnetic run in fifty ended in another state."}, "notes": ["A learned potential took the relaxation's first steps, and DFT finished it. No distortion of lower symmetry was looked for, except any that an order of spins or orbitals brings, so the crystal may be unstable against one.", "The values with spin–orbit coupling rest on a further run, with no atom moved. All the others leave it out.", "The hull is built from a list of measured and predicted phases of these elements, in the same method. Most of those were relaxed by a learned potential and then loosely by DFT, which in a few left the potential's cell as it was.", "In our tests the cohesive energies of 22 transition metals missed by 0.4 eV per atom on average, and a compound carries its elements' errors in proportion.", "The states at the Fermi level are averaged over about 0.1 eV.", "The formation energy is relative to hcp Hf, ω-Ti (lower in r²SCAN than its usual form) and bcc W.", "Our list of phases has no other structure of this formula, so none was compared."], "structure": {"cell": {"a": 5.212, "b": 5.587, "c": 7.521}, "sites": [["Hf", "4e", 0, 0.25, 0.6244], ["Ti", "4a", 0, 0, 0], ["W", "4c", 0.25, 0.25, 0.25]], "relaxed_in": "r²SCAN", "before_relaxation": {"source": "a calculated one from the Alexandria database", "space_group": "Imma", "cell": {"a": 5.258, "b": 5.56, "c": 7.539}, "sites": [["Hf", "4e", 0, 0.25, 0.6244], ["Ti", "4a", 0, 0, 0], ["W", "4c", 0.25, 0.25, 0.25]]}}, "values": {"formation_energy_eV_per_atom": 0.024, "energy_above_hull_meV_per_atom": 115, "cohesive_energy_eV_per_atom": 6.31, "band_gap_eV": 0.0, "states_at_fermi_level_per_eV_per_atom": 1.57, "unenhanced_sommerfeld_coefficient_mJ_per_K2_per_mol_of_atoms": 3.7, "density_g_per_cm3": 12.44, "volume_Å3_per_atom": 18.25, "magnetic_order": "none", "formation_energy_with_spin_orbit_eV_per_atom": 0.024, "band_gap_with_spin_orbit_eV": 0.0, "states_at_fermi_level_with_spin_orbit_per_eV_per_atom": 1.47, "dimensions_of_bonding": 3, "is_polar": false, "nearest_neighbours_Å": {"W–W": 2.61, "Ti–W": 2.68, "Hf–Ti": 3.1}, "neighbours": {"Hf": "6 Ti (4 at 3.10 and 2 at 3.15 Å), 6 W (2 at 3.10 and 4 at 3.22 Å) and 4 Hf (2 at 3.22 and 2 at 3.36 Å)", "Ti": "4 W at 2.68 Å, 2 Ti at 2.79 Å and 6 Hf (4 at 3.10 and 2 at 3.15 Å) [icosahedron]", "W": "2 W at 2.61 Å, 4 Ti at 2.68 Å and 6 Hf (2 at 3.10 and 4 at 3.22 Å) [icosahedron]"}, "lowest_mixture_of_other_formulas": [{"formula": "HfTi2", "space_group": "P6/mmm", "share_of_atoms": 0.5, "formation_energy_eV_per_atom": -0.017, "structure_is_from": "OQMD"}, {"formula": "HfW2", "space_group": "Fd-3m", "share_of_atoms": 0.5, "formation_energy_eV_per_atom": -0.166, "structure_is_from": "the Materials Project"}], "energy_above_that_mixture_meV_per_atom": 115}, "notes_on_the_results": {"notes": ["No lower state came from starting with parallel or opposed spins."]}, "run_times": {"relaxation_and_ground_state": ["The learned potential PET-MAD, first guess at the structure, which DFT may not use (6 atoms): 11 s on 4 vCPUs (Intel Xeon).", "r²SCAN single point, 14 runs: from 13 s (6 atoms, 75 k-points, spin-polarised) to 48 s (6 atoms, 300 k-points, spin-polarised, light settings) on 4 vCPUs, summing to 6.2 min.", "r²SCAN single point, 3 runs (spin-polarised, light settings): from 13 s (6 atoms, 300 k-points) to 20 s (12 atoms, 192 k-points) on 16 vCPUs, summing to 53 s.", "r²SCAN relaxation (6 atoms, 7×7×7 k-mesh, 6 steps): 18 s on 4 vCPUs (AMD EPYC).", "r²SCAN single point with band energies (6 atoms, 400 k-points, bands at 326 k-points): 8 s on 16 vCPUs (AMD EPYC).", "r²SCAN single point with density of states (6 atoms, 192 k-points, 1,536-point k-mesh for the density of states): 31 s on 4 vCPUs (Intel Xeon).", "r²SCAN+SOC single point with density of states (6 atoms, 192 k-points, 1,536-point k-mesh for the density of states): 25 s on 16 vCPUs (Intel Xeon).", "Together these used 52 vCPU-minutes."]}}